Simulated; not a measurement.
{"formula": "ZrTa2Nb3", "space_group": "P4/mmm", "property": "electric field gradients and quadrupole couplings", "method": {"name": "r²SCAN", "program": "dft", "known_error": "In our tests on 74 crystals, 83 quadrupole couplings of various elements lay typically 10% from the measured ones, and within 25% four times in five, though small ones can be far off."}, "notes": ["The gradients are for atoms at rest. Vzz is the tensor's principal value of largest size. A coupling is the size of eQVzz/h, for the isotope's tabulated quadrupole moment Q (Stone, IAEA, INDC(NDS)-0833, 2021). A site's number counts its element's sites in the structure's order.", "Spin–orbit coupling is left out, which can move the gradients at and beside Ta. In our tests it moved some heavy elements' by next to nothing, and Bi's in Bi₂Se₃ by over half."], "caution": "Some of these results are doubtful; see the notes after them.", "values": {"sites": {"Zr": {"Vzz_1e21_V_per_m2": -5.06, "asymmetry": 0.0, "isotope": "91Zr", "quadrupole_coupling_size_MHz": 21.5, "highest_NQR_line_MHz": 6.45}, "Ta": {"Vzz_1e21_V_per_m2": 5.24, "asymmetry": 0.0, "isotope": "181Ta", "quadrupole_coupling_size_MHz": 402, "highest_NQR_line_MHz": 86.1}, "Nb1": {"Vzz_1e21_V_per_m2": -2.53, "asymmetry": 0.0, "Vzz_axis": "along c (towards a neighbouring Nb)", "isotope": "93Nb", "quadrupole_coupling_size_MHz": 19.6, "highest_NQR_line_MHz": 3.26}, "Nb2": {"Vzz_1e21_V_per_m2": 2.54, "asymmetry": 0.0, "Vzz_axis": "along c", "isotope": "93Nb", "quadrupole_coupling_size_MHz": 19.7, "highest_NQR_line_MHz": 3.28}}}, "structure": {"cell": {"a": 3.337, "c": 10.139}, "sites": [["Zr", "1a", 0, 0, 0], ["Ta", "2g", 0, 0, 0.3372], ["Nb", "1d", 0.5, 0.5, 0.5], ["Nb", "2h", 0.5, 0.5, 0.1841]], "relaxed_in": "r²SCAN", "starting_structure": "a calculated one from the Alexandria database"}, "ground_state": {"method": "r²SCAN", "program": "dft", "energy_above_hull_meV_per_atom": 58, "magnetic_order": "none"}, "notes_on_the_results": {"notes": ["By Löwdin's projections, Nb1's d orbitals hold 4.38 electrons, and dxy + dx²−y² − (dxz + dyz)/2 − dz² is +0.03, with z along the axis of Vzz; Nb2's d orbitals hold 4.42 electrons, and dxy + dx²−y² − (dxz + dyz)/2 − dz² is 0.00, with z along the axis of Vzz. These counts move charge from anions to cations, so they compare only between sites with like neighbours, and to about 0.03 electron. A positive imbalance makes Vzz more positive, but uneven p orbitals, which aren't counted, often outweigh it.", "At Zr and Ta, a coarser mesh of k-points may change the gradient by up to a quarter, or by 0.04 × 10²¹ V/m² where it is small."]}, "run_times": {"this_property": ["r²SCAN single point with electric field gradients (6 atoms, 3,468 k-points): 11 s on 16 vCPUs (AMD EPYC).", "r²SCAN single point with electric field gradients (6 atoms, 1,600 k-points): 23 s on 4 vCPUs (AMD EPYC).", "r²SCAN single point (6 atoms, 768 k-points): 14 s on 4 vCPUs (AMD EPYC).", "Together these used 5.4 vCPU-minutes."]}}